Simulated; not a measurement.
{"formula": "Sc3Ga5", "space_group": "Cmcm", "property": "Bader charges", "method": {"name": "r²SCAN, with Bader's analysis of the density", "program": "our DFT code", "known_error": "In our tests on over 100 crystals, our DFT code's and VASP's mean charges of an element differed by 0.01 e in the median, and by about 0.3 e at most, in perchlorates, where our DFT code's match a calculation with all the electrons."}, "notes": ["Sites are numbered by element in the order of the structure's list, and are given only where an element's atoms differ by 0.05 e or more.", "A Bader charge is not an oxidation state: in a salt it's usually smaller, and in an alloy it also counts how the atoms share the space.", "Our own script averages the atoms' charges, and gives any maximum of the density on a bond between two like atoms of a non-metal or metalloid to those atoms.", "Electrons between the atoms, as in an electride, count as an atom's unless the density has a maximum there."], "structure": {"cell": {"a": 8.763, "b": 7.154, "c": 9.206}, "sites": [["Sc", "4c", 0, 0.1364, 0.25], ["Sc", "8e", 0.2994, 0, 0], ["Ga", "4c", 0, 0.5172, 0.25], ["Ga", "8f", 0, 0.185, 0.5506], ["Ga", "8g", 0.2119, 0.7965, 0.25]], "relaxed_in": "r²SCAN", "starting_structure": "a calculated one from the Alexandria database"}, "values": {"mean_charges_e": {"Sc": 1.46, "Ga": -0.88}, "charges_of_unlike_sites_e": {"Ga1": -0.73, "Ga2": -0.91, "Ga3": -0.92}, "mean_basin_volumes_Å3": {"Sc": 11.9, "Ga": 21.7}}, "ground_state": {"method": "r²SCAN", "program": "our DFT code", "energy_above_hull_meV_per_atom": 0, "magnetic_order": "none"}, "run_times": {"this_property": ["Our DFT code, r²SCAN single point with Bader charges (16 atoms, 294 k-points): 17 s on 16 vCPUs (AMD EPYC)."]}}